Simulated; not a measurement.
{"formula": "Pd12Cu6Sb", "space_group": "R-3", "property": "Mössbauer parameters", "of": {"nucleus": "121Sb"}, "method": {"name": "r²SCAN", "program": "dft", "known_error": "In our tests its isomer shifts missed 16 measured ones by 0.5 mm/s on average, and its quadrupole couplings missed 83 measured ones of various elements, three of them Sb's, by 10% in the median."}, "notes": ["The parameters are for atoms at rest. Velocities are for the γ ray of 37.13 keV. The coupling is eQVzz, for the ground level's tabulated quadrupole moment Q of −543 mb (Stone, IAEA, INDC(NDS)-0833, 2021).", "The isomer shift is against InSb, from the density at the nucleus by a straight line that is fitted to the measured shifts of 16 sites. In our tests that line put InSb itself at +0.47 mm/s, and not at zero. How well it ranks similar crystals hasn't been tested.", "Spin–orbit coupling is left out, which can move the gradients at and beside Sb. In our tests it moved some heavy elements' by next to nothing, and Bi's in Bi₂Se₃ by over half."], "values": {"sites": {"Sb": {"isomer_shift_mm_per_s": 2.2, "quadrupole_coupling_mm_per_s": -1.36, "Vzz_1e21_V_per_m2": 3.09, "asymmetry": 0, "Vzz_axis": "along c"}}}, "structure": {"cell": {"a": 11.82, "c": 6.691}, "sites": [["Pd", "18f", 0.0131, 0.1422, 0.6627], ["Pd", "18f", 0.0652, 0.5598, 0.6715], ["Cu", "18f", 0.034, 0.2806, 0.3302], ["Sb", "3a", 0, 0, 0]], "relaxed_in": "r²SCAN", "starting_structure": "a calculated one from the Alexandria database"}, "ground_state": {"method": "r²SCAN", "program": "dft", "energy_above_hull_meV_per_atom": 32, "magnetic_order": "none"}, "notes_on_the_results": {"notes": ["By Löwdin's projections, Sb's valence shell holds 1.50 s and 3.17 p electrons, of which the p orbital along the axis of Vzz holds 1.04 electrons, and the two across it 1.07 each on average. These counts move charge from anions to cations, so they compare only between sites with like neighbours, and to about 0.03 electron. In our tests an imbalance of under 0.2 electron followed the gradient poorly. In a few test crystals an s electron was worth about −19 mm/s of shift, and a p electron +1."]}, "run_times": {"this_property": ["r²SCAN single point with electric field gradients, 2 runs (19 atoms): 35 s (392 k-points) and 53 s (756 k-points) on 16 vCPUs (Intel Xeon).", "r²SCAN single point (19 atoms, 392 k-points): 41 s on 16 vCPUs (Intel Xeon).", "Together these used 34 vCPU-minutes."]}}